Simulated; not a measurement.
{"formula": "Ca2SiB2O7", "space_group": "P-42_1m", "property": "point defect", "of": {"defect": "B on Si's site"}, "method": {"name": "HSE06 supercell at one k-point, with the atoms held where r²SCAN left them after a search in PBEsol, and corrected for its size", "program": "VASP 6.6.1, with our DFT code for the band gap and the permittivities, and pydefect 0.10.1 for the correction", "known_error": "This sort of defect wasn't checked systematically, but donors' levels deeper than 0.1 eV were 0.3 eV from measured ones on average, and anion vacancies' 0.5 eV; it binds localised holes less deeply than our study in r²SCAN, by up to 2 eV in the widest gaps."}, "notes": ["Charges from +3 to −1 were calculated, in a supercell of 96 atoms whose images lie 10.0 Å apart. There, at one mean-value k-point, away from Γ, VASP relaxed 16 defect structures with PBEsol, and then, with r²SCAN, the best at each charge that the defect held. A relaxation stops, often at its first step in the second functional, once it is predicted to gain under 4 meV more in the first or 8 meV in the second, and that gain is counted. One that runs out of steps may have up to 50 meV left. The size correction (after Kumagai and Oba) uses a static permittivity of 7.6 to 9.4 by axis.", "This B has no valence electron left to give once the defect's charge is −1, so at +1 the further holes are on the host's atoms. Only the nearest neighbours are listed, so longer bonds may be left out.", "The remaining notes are on the crystal's structure and ground state.", "The gap in r²SCAN is typically 20 to 30% too narrow, by our tests."], "caution": "Some of these results are doubtful; see the notes after them.", "values": {"host_band_gap_eV": 7.72, "stable_charges": [1, 0, -1], "further_charges_may_be_stable": true, "transition_levels": [{"charges": "+1/0", "above_valence_band_eV": 0.55, "below_conduction_band_eV": 7.17}, {"charges": "0/-1", "above_valence_band_eV": 0.97, "below_conduction_band_eV": 6.75}]}, "structure": {"cell": {"a": 7.103, "c": 4.806}, "sites": [["Ca", "4e", 0.1604, 0.6604, 0.4895], ["Si", "2a", 0, 0, 0], ["B", "4e", 0.3671, 0.8671, 0.0381], ["O", "2c", 0, 0.5, 0.8413], ["O", "4e", 0.3559, 0.8559, 0.7513], ["O", "8f", 0.0788, 0.1763, 0.813]], "relaxed_in": "r²SCAN", "starting_structure": "a measured one from the Crystallography Open Database"}, "ground_state": {"method": "r²SCAN", "program": "our DFT code", "energy_above_hull_meV_per_atom": 0, "magnetic_order": "none"}, "notes_on_the_results": {"notes": ["VASP then ran HSE06 on three of the defect's structures and on the perfect cell, with the atoms held. Those are the states that were stable in r²SCAN or might become so, and the hybrid hasn't tested any other charge. The valence-band top is the perfect cell's highest level, moved by r²SCAN's step from its k-point to the true top, and the gap of 7.7 eV is HSE06's by our DFT code.", "As the Fermi level rises through the gap, the defect's charge goes from +1 to 0, then −1. (+1/0) lies 0.55 eV above the valence-band top and 7.17 eV below the conduction-band bottom. (0/−1) lies 0.97 eV above the valence-band top and 6.75 eV below the conduction-band bottom.", "Counting from the valence-band top, the study from r²SCAN's energies, in the same gap, has (0/−1) at 1.74 eV. That study's energy at a charge of 0 isn't plain r²SCAN's, whose self-interaction tends to spread a carrier. The trapped hole's energy is taken from its orbital, as calculated in the same structure without that carrier.", "At a charge of −1, it has 4 O at 1.52 Å, where Si had 4 O at 1.64 Å. At a charge of 0, with one unpaired electron and 86% of the atoms' spin on two O, it has 4 O at 1.47 to 1.55 Å, where Si had 4 O at 1.64 Å. At a charge of +1, it has 3 O at 1.41 Å, where Si had 4 O at 1.64 Å (of which 1 O is now 2.23 Å away), and lies 0.5 Å off the site, and two O have formed a bond of 1.54 Å.", "At a charge of +1, HSE06 leaves a force of 0.8 eV/Å, net of any in the perfect cell, on an atom, so that state might gain up to some tenths of an eV by relaxing. With self-interaction taken out, the study in r²SCAN traps a hole 1.74 eV from the valence-band top, at a charge of 0. Methods can differ by half an eV or more on such a carrier, even on one structure.", "No starting structure put a second hole into the first one's distortion, so a state with two may lie lower than any here, which would deepen its level or add one.", "In the study in r²SCAN, the last hole at a charge of +1 is bound hardly more deeply, if at all, than one that traps itself in the perfect crystal, which gains 1.10 eV with its self-interaction avoided. So it may belong or pass to the host, and that charge may not be stable. HSE06 often makes so wide a gap too narrow, by a few tenths of an eV or, in the widest, by over 2 eV, so levels may lie further from one edge or both than is given, and one just inside the true gap may be missed."]}, "run_times": {"this_property": ["Our DFT code, r²SCAN single point (24 atoms, 48 k-points): 16 s on 4 vCPUs (Intel Xeon).", "Our DFT code, HSE06 single point with band energies (24 atoms, 36 k-points, bands at 1 k-point): 24 s on 16 vCPUs (AMD EPYC).", "Our DFT code, r²SCAN single point with band energies (24 atoms, 108 k-points, bands at 4 k-points): 21 s on 4 vCPUs (Intel Xeon).", "Our DFT code, r²SCAN DFPT Γ-point phonons, permittivity and Born charges with their ground state (24 atoms, 48 k-points, further k-points of its own for the field's response): 52 s on 16 vCPUs (AMD EPYC).", "pydefect, finite-size charge corrections, 26 runs: 1 to 3 s each on 4 vCPUs (AMD EPYC), summing to 42 s.", "Its runs, timed or not, include those on the perfect crystal, and the semilocal search for the defect's structures."]}}